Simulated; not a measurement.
{"formula": "CaLaMg", "space_group": "I4mm", "property": "electric field gradients and quadrupole couplings", "method": {"name": "r²SCAN", "program": "dft", "known_error": "In our tests on 74 crystals, none a known magnet or with a U, 83 quadrupole couplings lay typically 10% from the measured ones, but small ones can be far off, and in four salts with nearly degenerate d orbitals Fe's Mössbauer splittings were mostly 1.6 to 3 times too large."}, "notes": ["The gradients are for atoms at rest. Vzz is the tensor's principal value of largest size. A coupling is the size of eQVzz/h, for the isotope's tabulated quadrupole moment Q (Stone, IAEA, INDC(NDS)-0833, 2021).", "The gradients are those of the magnetic state, whose order, uneven filling of the orbitals or slight distortion can give a site a gradient or an asymmetry that the structure's symmetry forbids. Where it makes a site's atoms differ, the largest is given. An NQR line leaves out the hyperfine field of that order, which would split it."], "caution": "Some of these results are doubtful; see the notes after them.", "values": {"sites": {"Ca": {"Vzz_1e21_V_per_m2": -0.39, "asymmetry": 0.0, "isotope": "43Ca", "quadrupole_coupling_size_MHz": 0.388, "highest_NQR_line_MHz": 0.083}, "La": {"Vzz_1e21_V_per_m2": -6.57, "asymmetry": 0.0, "Vzz_axis": "along c", "isotope": "139La", "quadrupole_coupling_size_MHz": 32.7, "highest_NQR_line_MHz": 7.01}, "Mg": {"Vzz_1e21_V_per_m2": 0.06, "asymmetry": 0.0, "isotope": "25Mg", "quadrupole_coupling_size_MHz": 0.28, "highest_NQR_line_MHz": 0.084}}}, "structure": {"cell": {"a": 3.796, "c": 14.457}, "sites": [["Ca", "2a", 0, 0, 0], ["La", "2a", 0, 0, 0.2953], ["Mg", "2a", 0, 0, 0.6468]], "relaxed_in": "r²SCAN", "starting_structure": "a calculated one from the Alexandria database"}, "ground_state": {"method": "r²SCAN", "program": "dft", "energy_above_hull_meV_per_atom": 59, "magnetic_order": "antiferromagnetic", "kind_of_order_is_decided_in_this_method": false}, "notes_on_the_results": {"notes": ["At Ca and Mg, a coarser mesh of k-points may change the gradient by up to a quarter, or by 0.04 × 10²¹ V/m² where it is small.", "The remaining notes are on the crystal's structure and ground state.", "Another structure of this formula, one from Alexandria in space group P4/nmm, lies 33 meV per atom below the crystal.", "The magnetic order is undecided, since the lowest states are too close to rank with confidence. Only some starts reach its moments, and DFT often gives such a metal moments that the real one lacks, so this one's may not be real."]}, "run_times": {"this_property": ["r²SCAN single point with electric field gradients, 2 runs (6 atoms, spin-polarised): 41 s (864 k-points) and 62 s (1,800 k-points) on 16 vCPUs."]}}